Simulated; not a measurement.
{"formula": "Ca2Ir5SnSi2", "space_group": "P4/mbm", "property": "Mössbauer parameters", "of": {"nucleus": "119Sn"}, "method": {"name": "r²SCAN", "program": "dft", "known_error": "In our tests its isomer shifts missed 27 measured ones by 0.12 mm/s on average, and its splittings were typically a quarter off, and too large for tin(II)."}, "notes": ["The parameters are for atoms at rest. Velocities are for the γ ray of 23.87 keV. The splitting has the sign of eQVzz, for the excited level's tabulated quadrupole moment Q of −132 mb (Stone, IAEA, INDC(NDS)-0833, 2021).", "The isomer shift is against CaSnO₃ or SnO₂, from the density at the nucleus by a straight line that is fitted to the measured shifts of 27 sites. How well it ranks similar crystals hasn't been tested.", "Spin–orbit coupling is left out, which can move the gradients at and beside Ir and Sn. In our tests it moved some heavy elements' by next to nothing, and Bi's in Bi₂Se₃ by over half."], "values": {"sites": {"Sn": {"isomer_shift_mm_per_s": 1.36, "quadrupole_splitting_mm_per_s": -0.7, "Vzz_1e21_V_per_m2": 8.5, "asymmetry": 0, "Vzz_axis": "along c"}}}, "structure": {"cell": {"a": 9.785, "c": 3.465}, "sites": [["Ca", "4g", 0.1751, 0.6751, 0], ["Ir", "2c", 0, 0.5, 0.5], ["Ir", "8j", 0.0691, 0.2163, 0.5], ["Sn", "2a", 0, 0, 0], ["Si", "4g", 0.3769, 0.8769, 0]], "relaxed_in": "r²SCAN", "starting_structure": "a calculated one from the Alexandria database"}, "ground_state": {"method": "r²SCAN", "program": "dft", "energy_above_hull_meV_per_atom": 85, "magnetic_order": "none"}, "notes_on_the_results": {"notes": ["By Löwdin's projections, Sn's valence shell holds 1.36 s and 2.85 p electrons, of which the p orbital along the axis of Vzz holds 0.85 electrons, and the two across it 1.00 each on average. These counts move charge from anions to cations, so they compare only between sites with like neighbours, and to about 0.03 electron. In our tests an imbalance of under 0.2 electron followed the gradient poorly. In a few test crystals an s electron was worth about +3.6 mm/s of shift, and a p electron −0.4."]}, "run_times": {"this_property": ["r²SCAN single point with electric field gradients, 2 runs (20 atoms): 13 s (252 k-points) and 25 s (550 k-points) on 16 vCPUs (Intel Xeon).", "r²SCAN single point (20 atoms, 252 k-points): 27 s on 16 vCPUs (Intel Xeon).", "Together these used 17 vCPU-minutes."]}}